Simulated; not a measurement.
{"formula": "Tl2Ge2Se5", "space_group": "C2/c", "property": "Bader charges", "method": {"name": "r²SCAN+rVV10, with Bader's analysis of the density", "program": "our DFT code", "known_error": "In our tests on over 100 crystals, our DFT code's and VASP's mean charges of an element differed by 0.01 e in the median, and by about 0.3 e at most, in perchlorates, where our DFT code's match a calculation with all the electrons."}, "notes": ["Sites are numbered by element in the order of the structure's list, and are given only where an element's atoms differ by 0.05 e or more.", "A Bader charge is not an oxidation state: in a salt it's usually smaller, and in an alloy it also counts how the atoms share the space.", "Our own script averages the atoms' charges, and gives any maximum of the density on a bond between two like atoms of a non-metal or metalloid to those atoms.", "The values leave out spin–orbit coupling.", "The remaining notes are on the crystal's structure and ground state.", "The gap in r²SCAN+rVV10 is typically 20 to 30% too narrow, by our tests."], "structure": {"cell": {"a": 15.604, "b": 15.494, "c": 9.002, "beta": 107.2}, "sites": [["Tl", "8f", 0.1397, 0.0601, 0.0962], ["Tl", "8f", 0.1727, 0.3685, 0.405], ["Ge", "8f", 0.068, 0.2022, 0.6104], ["Ge", "8f", 0.1079, 0.375, 0.913], ["Se", "4e", 0, 0.5307, 0.25], ["Se", "4e", 0, 0.8953, 0.25], ["Se", "8f", 0.0458, 0.2843, 0.0663], ["Se", "8f", 0.1209, 0.1225, 0.4431], ["Se", "8f", 0.1846, 0.287, 0.7739], ["Se", "8f", 0.217, 0.4568, 0.0834]], "relaxed_in": "r²SCAN+rVV10", "starting_structure": "a measured one from the Crystallography Open Database"}, "values": {"mean_charges_e": {"Tl": 0.58, "Ge": 1.02, "Se": -0.64}, "charges_of_unlike_sites_e": {"Se1": -0.57, "Se2": -0.61, "Se3": -0.58, "Se4": -0.71, "Se5": -0.59, "Se6": -0.72}, "mean_basin_volumes_Å3": {"Tl": 31.1, "Ge": 15.3, "Se": 33.4}}, "ground_state": {"method": "r²SCAN+rVV10", "program": "our DFT code", "energy_above_hull_meV_per_atom": 0, "magnetic_order": "none"}, "run_times": {"this_property": ["Our DFT code, r²SCAN+rVV10 single point with Bader charges (36 atoms, 45 k-points): 51 s on 16 vCPUs (AMD EPYC)."]}}